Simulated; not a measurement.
{"formula": "ScNb6Sn6", "space_group": "P6/mmm", "property": "Mössbauer parameters", "of": {"nucleus": "119Sn"}, "method": {"name": "r²SCAN", "program": "dft", "known_error": "In our tests its isomer shifts missed 27 measured ones by 0.12 mm/s on average, and its splittings were typically a quarter off, and too large for tin(II)."}, "notes": ["The parameters are for atoms at rest. Velocities are for the γ ray of 23.87 keV. The splitting has the sign of eQVzz, for the excited level's tabulated quadrupole moment Q of −132 mb (Stone, IAEA, INDC(NDS)-0833, 2021). A site's number counts its element's sites in the structure's order.", "The isomer shift is against CaSnO₃ or SnO₂, from the density at the nucleus by a straight line that is fitted to the measured shifts of 27 sites. How well it ranks similar crystals hasn't been tested.", "Spin–orbit coupling is left out, which can move the gradients at and beside Sn. In our tests it moved some heavy elements' by next to nothing, and Bi's in Bi₂Se₃ by over half."], "structure": {"cell": {"a": 5.754, "c": 9.614}, "sites": [["Sc", "1a", 0, 0, 0], ["Nb", "6i", 0.5, 0, 0.2487], ["Sn", "2c", "1/3", "2/3", 0], ["Sn", "2d", "1/3", "2/3", 0.5], ["Sn", "2e", 0, 0, 0.3118]], "relaxed_in": "r²SCAN", "starting_structure": "a guess, made by putting other elements into another crystal's structure, and relaxing or resizing it with learned potentials"}, "values": {"sites": {"Sn1": {"isomer_shift_mm_per_s": 1.73, "quadrupole_splitting_mm_per_s": 1.8, "Vzz_1e21_V_per_m2": -21.7, "asymmetry": 0, "Vzz_axis": "along c"}, "Sn2": {"isomer_shift_mm_per_s": 1.92, "quadrupole_splitting_mm_per_s": 2.1, "Vzz_1e21_V_per_m2": -25.3, "asymmetry": 0, "Vzz_axis": "along c"}, "Sn3": {"isomer_shift_mm_per_s": 1.76, "quadrupole_splitting_mm_per_s": -1.93, "Vzz_1e21_V_per_m2": 23.2, "asymmetry": 0, "Vzz_axis": "along c (towards a neighbouring Sc)"}}, "mean_isomer_shift_mm_per_s": 1.8}, "ground_state": {"method": "r²SCAN", "program": "dft", "energy_above_hull_meV_per_atom": 0, "magnetic_order": "none"}, "notes_on_the_results": {"notes": ["By Löwdin's projections, Sn1's valence shell holds 1.31 s and 2.97 p electrons, of which the p orbital along the axis of Vzz holds 1.10 electrons, and the two across it 0.94 each on average; Sn2's valence shell holds 1.35 s and 2.69 p electrons, of which the p orbital along the axis of Vzz holds 1.07 electrons, and the two across it 0.81 each on average; Sn3's valence shell holds 1.35 s and 2.90 p electrons, of which the p orbital along the axis of Vzz holds 0.83 electrons, and the two across it 1.04 each on average. These counts move charge from anions to cations, so they compare only between sites with like neighbours, and to about 0.03 electron. In our tests such counts followed large changes of a gradient, but not always those of about 10%. In a few test crystals an s electron was worth about +3.6 mm/s of shift, and a p electron −0.4."]}, "run_times": {"this_property": ["r²SCAN single point with electric field gradients (13 atoms, 847 k-points): 11 s on 16 vCPUs (AMD EPYC).", "r²SCAN single point with electric field gradients (13 atoms, 405 k-points): 14 s on 4 vCPUs (AMD EPYC).", "r²SCAN single point (13 atoms, 405 k-points): 23 s on 4 vCPUs (AMD EPYC).", "Together these used 5.4 vCPU-minutes."]}}